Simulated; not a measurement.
{"formula": "AgCu2SiF8", "space_group": "P-1", "property": "magnetic ground state among collinear orders", "method": {"name": "r²SCAN", "program": "dft", "known_error": "On insulators without a U in our tests, it told rightly whether a magnet has a net moment or is an antiferromagnet in 124 of 135, missed measured ordered moments by 0.4 μB on average, and gave an order to 9 of 22 that really have none. Its competing phases and elements may have used any of our builds. Put on one zero, their energies agreed within 0.13 meV per atom in nine of ten, but about one magnetic run in fifty ended in another state."}, "notes": ["The moments are spins alone, and a site's is that within a sphere whose radius is about 0.4 of its atom's shortest bond.", "A label such as F4 counts that element's sites, in the structure's order."], "caution": "Some of these results are doubtful; see the notes after them.", "structure": {"cell": {"a": 4.478, "b": 4.899, "c": 7.087, "alpha": 76.35, "beta": 81.3, "gamma": 78.99}, "sites": [["Ag", "1a", 0, 0, 0], ["Cu", "2i", 0.3841, 0.4982, 0.2165], ["Si", "1b", 0, 0, 0.5], ["F", "2i", 0.185, 0.8284, 0.6957], ["F", "2i", 0.272, 0.8336, 0.3512], ["F", "2i", 0.2031, 0.2689, 0.4623], ["F", "2i", 0.3623, 0.2987, 1.0042]], "relaxed_in": "r²SCAN", "starting_structure": "a calculated one from the Alexandria database"}, "values": {"magnetic_order": "ferromagnetic", "kind_of_order_is_decided_in_this_method": false, "net_moment_μB_per_formula_unit": 1.0, "magnetisation_T": 0.079, "site_moments_μB": {"Cu": 0.42, "F4": 0.05}, "list_of_orders": [{"order": "spins opposed in none of the Cu–Cu pairs at 3.08 Å, none at 4.30 Å, all at 4.48 Å and none at 4.90 Å", "energy_meV_per_magnetic_atom": 0.0}, {"order": "parallel spins", "energy_meV_per_magnetic_atom": 0}, {"order": "spins opposed in none of the Cu–Cu pairs at 3.08 Å, all at 4.30 Å, all at 4.48 Å and none at 4.90 Å", "energy_meV_per_magnetic_atom": 0.0}, {"order": "spins opposed in none of the Cu–Cu pairs at 3.08 Å, all at 4.30 Å, none at 4.48 Å and none at 4.90 Å", "energy_meV_per_magnetic_atom": 0.1}, {"order": "spins opposed in all of the Cu–Cu pairs at 3.08 Å, all at 4.30 Å, all at 4.48 Å and all at 4.90 Å", "energy_meV_per_magnetic_atom": 43}]}, "ground_state": {"method": "r²SCAN", "program": "dft", "energy_above_hull_meV_per_atom": 78}, "notes_on_the_results": {"notes": ["By their coarse meshes of k-points, the list's energies can be several meV off.", "The magnetic order is undecided, since the lowest states are too close to rank with confidence. One of them has opposed spins and no net moment, and the values are for another.", "This is the lowest state found from 23 collinear starts. The list's distances and energies, per Cu, are from rougher runs with fewer k-points, on the structure relaxed from parallel spins. With the full k-points, and relaxed only where that promised a gain, the best other state lies within 0.1 meV per Cu of it. The list leaves out further states, from +0.1 up.", "Without a U, the gap in r²SCAN of a compound with moments on an open d shell can be several times too narrow."]}}